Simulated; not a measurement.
{"formula": "Fe3O2F4", "space_group": "Pm", "property": "Bader charges", "method": {"name": "r²SCAN+U (U = 2.5 eV on Fe), with Bader's analysis of the density", "program": "our DFT code", "known_error": "In our tests on over 100 crystals, our DFT code's and VASP's mean charges of an element differed by 0.01 e in the median, and by about 0.3 e at most, in perchlorates, where our DFT code's match a calculation with all the electrons."}, "notes": ["Sites are numbered by element in the order of the structure's list, and are given only where an element's atoms differ by 0.05 e or more.", "A Bader charge is not an oxidation state: in a salt it's usually smaller, and in an alloy it also counts how the atoms share the space.", "Our own script averages the atoms' charges, and gives any maximum of the density on a bond between two like atoms of a non-metal or metalloid to those atoms.", "The remaining notes are on the crystal's structure and ground state.", "In our tests on five chlorides and bromides, the gap in r²SCAN with a U was up to 1.5 eV too narrow. We have tested no fluoride, whose gap may be several eV too narrow.", "r²SCAN+U can choose the wrong magnetic order, or give one to a crystal that really has none."], "structure": {"cell": {"a": 4.668, "b": 9.373, "c": 4.689, "beta": 90.69}, "sites": [["Fe", "1a", 0, 0, 0], ["Fe", "1b", 0.4565, 0.5, 0.5021], ["Fe", "2c", 0.0063, 0.3244, 0.9533], ["Fe", "2c", 0.4479, 0.1772, 0.456], ["O", "2c", 0.1779, 0.1562, 0.1704], ["O", "2c", 0.2944, 0.3332, 0.6604], ["F", "1a", 0.2802, 0, 0.6658], ["F", "1a", 0.6695, 0, 0.2729], ["F", "1b", 0.1968, 0.5, 0.1698], ["F", "1b", 0.7897, 0.5, 0.762], ["F", "2c", 0.6832, 0.3344, 0.2668], ["F", "2c", 0.7708, 0.1493, 0.7549]], "relaxed_in": "r²SCAN+U (U = 2.5 eV on Fe)", "starting_structure": "a calculated one from the Materials Project"}, "values": {"mean_charges_e": {"Fe": 1.86, "O": -1.2, "F": -0.79}, "charges_of_unlike_sites_e": {"Fe1": 1.99, "Fe2": 2.0, "Fe3": 1.58, "Fe4": 1.99}, "mean_basin_volumes_Å3": {"Fe": 8.4, "O": 13.5, "F": 12.6}}, "ground_state": {"method": "r²SCAN+U", "program": "our DFT code", "energy_above_hull_meV_per_atom": 40, "magnetic_order": "ferrimagnetic"}, "run_times": {"this_property": ["Our DFT code, r²SCAN+U single point with Bader charges (18 atoms, 224 k-points, spin-polarised): 3.7 min on 16 vCPUs (Intel Xeon)."]}}